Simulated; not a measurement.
{"subject": "Segregation of C in place of Si to the coincidence interface of B20 CoSi(001) with O-terminated α-quartz SiO2(0001)", "series": ["Guests in place of Si at the coincidence interface of B20 CoSi(001) with O-terminated α-quartz SiO2(0001), in which the guest changes", "C in place of Si at the interfaces of CoSi (B20), in which the other material or the faces that meet changes"], "method": "Plane-wave PAW r²SCAN, at a cutoff of 540 eV, with no spin–orbit coupling, zero-point energy or entropy. The periodic cell has 281 sites and one guest for every 1.54 nm² of the interface, 8.8 Å from its images. Its size is fixed, and its second interface, whose atoms are held, is 11.4 Å away across the CoSi. The learned potential PET-MAD proposed forms at the interface from 100 starts. r²SCAN relaxed 11 of those forms, mostly the likeliest to be lowest. The perfect crystal, in a cell of 128 sites, was searched likewise. Throughout, the perfect crystal included, the guest replaces one Si atom. It may prefer another sort of site, which isn't compared here. A guest beside a vacancy wasn't tried, and a large one may lie lower there. Nor was it tried on the sites of the SiO2 or inside that, where it may lie lower. Relaxations ran to 0.015 eV/Å, looser than the program's default, on 3 k-points with a Gaussian smearing of 0.25 eV. Each energy is a single point on 18 k-points, at a smearing of 0.15 eV, with a search for lower electronic states, extrapolated to no smearing. In those the program solves a few k-points and interpolates to the rest, which isn't its default, and the search's trials take a coarser mesh. The other cells' meshes are about as dense. The other methods are such single points on r²SCAN's lowest structures, scaled to their own volume of CoSi: PBEsol (510 eV, lengths × 1.0007) and RPBE (510 eV, lengths × 1.0174). Neighbours are an element's atoms up to 1.25 times as far as its nearest. A segregation energy is a form's energy less that of the guest's lowest form in the perfect crystal, so a negative one means that the interface binds it. Whether the guest would dissolve or precipitate isn't tested.", "known_errors": "In our tests on 6 cases at interfaces, twice the area moved the lowest segregation energy by 0.04 eV on average (8% of the mean size, and at most 0.11 eV), and the change in the work of separation by 0.07 eV on average (8% of the mean size, and at most 0.18 eV). Harder searches on other potentials found a form over 0.05 eV lower, in the bulk or at the interface, in none of 20 random cases, and on the faces in 4 of 20. None of those tests had a compound wire or SiO2. ", "lab_check": "Too few measurements could be compared to pass or fail our segregation energies at interfaces. Against the only one, a loosely measured enthalpy at Al's interface with Al₂O₃, r²SCAN bound the guest too weakly, by 57% of the measured size.", "clean_interface": {"method": "r²SCAN", "surface_cells_of_wire_and_partner": [8, 7], "angle_between_their_shortest_lattice_vectors_deg": 0.0, "wire_strain_percent": 0, "partner_principal_strains_percent": [2.9, 1.8], "wire_thickness_A": 11.4, "partner_thickness_A": 11.0, "wire_atoms_in_a_full_layer": 32, "wire_atoms_added_at_the_interface": 2, "wires_outer_layers": [{"atoms": 34, "spacing_from_the_partners_first_layer_A": 1.99}], "pairs_across_the_interface": {"Co-O": {"shortest_A": 1.89, "within_2.3_A": {"pairs_per_nm2": 2.6, "mean_A": 2.13}}, "Co-Si": {"shortest_A": 3.05}, "Si-O": {"shortest_A": 1.63, "within_2.12_A": {"pairs_per_nm2": 9.1, "mean_A": 1.69}}, "Si-Si": {"shortest_A": 2.9}}, "work_of_separation_J_m2": 4.88, "parted_face": "The faces keep the interface's own arrangement or number of atoms, so they aren't both perfect.", "work_of_adhesion_against_a_perfect_face_J_m2": 4.32, "work_of_parting_one_layer_within_the_wire_J_m2": 3.19, "bonds_that_the_partners_bare_face_formed_A": {"O-O": [1.45, 1.45, 1.46, 1.61]}, "partner": "Every layer of it has distorted, by 0.24 to 0.76 Å.", "doubts": ["Some of these results are doubtful; see the notes after them."], "found_by": "learned potentials' searches over translations and the number of the wire's formula units, with the lowest forms relaxed in r²SCAN. The orientation and termination were chosen, and the interface was kept sharp.", "antisites": "The clean interface already has Si on a site of the crystal's Co (0.2 Å from the plane) and Co on a site of the crystal's Si (1.7 Å from the plane). Sites here are named by their atoms in the clean cell. So a guest or vacancy in such an atom's place is really on the other sublattice, and its binding includes that antisite's removal, while the other element in its place restores the crystal's order.", "notes_on_the_results": {"doubts": ["It has an electronic state 2.21 eV a cell below the one in which it was relaxed."]}}, "doubts": ["Some of these results are doubtful; see the notes after them."], "in_the_perfect_crystal": [{"form": "in place of Si", "r²SCAN": {"site_without_the_guest": {"neighbours": "7 Co at a mean 2.35 Å and 6 Si at a mean 2.71 Å", "Voronoi_volume_A3": 10.6}, "guest_to_neighbours_A": {"Co": [2.01, 2.01, 2.01, 2.08], "Si": [2.67, 2.68, 2.68, 2.84, 2.84, 2.84]}, "guest_Voronoi_volume_A3": 9.4, "largest_move_of_the_host_A": 0.43, "guest_Bader_charge_e": -0.77}}], "at_the_interface": [{"form": "in place of Si, 1.4 Å from the plane (the roomiest site)", "such_places_per_nm2": 0.65, "r²SCAN": {"site_without_the_guest": {"neighbours": "4 Co at a mean 2.31 Å and 3 Si at a mean 2.68 Å", "Voronoi_volume_A3": 15.7}, "guest_off_that_site_A": 1.07, "guest_to_neighbours_A": {"Co": [1.83, 1.85, 1.93, 2.17], "Si": [1.91]}, "guest_Voronoi_volume_A3": 9.6, "largest_move_of_the_host_A": 1.35, "guest_Bader_charge_e": -1.44, "segregation_energy_eV": -2.04}}, {"form": "in place of Si, 1.2 Å from the plane", "such_places_per_nm2": 0.65, "r²SCAN": {"site_without_the_guest": {"neighbours": "5 Co at a mean 2.32 Å, 1 O at a mean 2.46 Å and 3 Si at a mean 2.62 Å", "Voronoi_volume_A3": 13.6}, "guest_off_that_site_A": 0.57, "guest_to_neighbours_A": {"Co": [1.78, 1.85, 1.9, 1.92]}, "guest_Voronoi_volume_A3": 10.8, "largest_move_of_the_host_A": 1.17, "guest_Bader_charge_e": -0.77, "segregation_energy_eV": -2.0}}, {"form": "in place of Si, 1.5 Å from the plane", "such_places_per_nm2": 0.65, "r²SCAN": {"site_without_the_guest": {"neighbours": "1 O at a mean 1.67 Å and 4 Co at a mean 2.34 Å", "Voronoi_volume_A3": 11.9}, "guest_off_that_site_A": 0.88, "guest_to_neighbours_A": {"Co": [1.87, 1.89, 1.93, 1.93], "Si": [2.12, 2.59]}, "guest_Voronoi_volume_A3": 10.6, "largest_move_of_the_host_A": 1.07, "guest_Bader_charge_e": -1.1, "segregation_energy_eV": -1.8}}, {"form": "in place of Si, 3.3 Å from the plane (the tightest site)", "such_places_per_nm2": 0.65, "r²SCAN": {"site_without_the_guest": {"neighbours": "8 Co at a mean 2.32 Å and 3 Si at a mean 2.66 Å", "Voronoi_volume_A3": 9.9}, "guest_off_that_site_A": 0.75, "guest_to_neighbours_A": {"Co": [1.85, 1.93, 1.95, 1.98, 1.99], "Si": [2.06]}, "guest_Voronoi_volume_A3": 8.0, "largest_move_of_the_host_A": 0.78, "guest_Bader_charge_e": -1.18, "segregation_energy_eV": -1.74}}, {"form": "in place of Si, 3.3 Å from the plane", "such_places_per_nm2": 0.65, "r²SCAN": {"site_without_the_guest": {"neighbours": "7 Co at a mean 2.30 Å and 4 Si at a mean 2.60 Å", "Voronoi_volume_A3": 9.9}, "guest_off_that_site_A": 0.47, "guest_to_neighbours_A": {"Co": [1.84, 1.87, 1.92, 1.96, 2.22], "Si": [2.37, 2.46, 2.82]}, "guest_Voronoi_volume_A3": 8.1, "largest_move_of_the_host_A": 0.44, "guest_Bader_charge_e": -0.87, "segregation_energy_eV": -1.53}}, {"form": "in place of Si, 1.3 Å from the plane", "such_places_per_nm2": 0.65, "r²SCAN": {"site_without_the_guest": {"neighbours": "6 Co at a mean 2.40 Å and 5 Si at a mean 2.90 Å", "Voronoi_volume_A3": 14.6}, "guest_off_that_site_A": 1.07, "guest_to_neighbours_A": {"Co": [1.75, 1.8, 1.92, 1.97]}, "guest_Voronoi_volume_A3": 11.7, "largest_move_of_the_host_A": 1.62, "guest_Bader_charge_e": -0.8, "segregation_energy_eV": -1.43}}], "lowest_form": {"segregation_energy_eV": {"r²SCAN": -2.04, "PBEsol": -1.56, "RPBE": -1.6}, "agreement": "The methods agree on the sign. In r²SCAN, PBEsol and RPBE the interface binds the guest. They span 0.48 eV, or 24% of the largest."}, "cohesion": {"method": "The cell is parted between its two materials by 13 Å of vacuum, with a dipole correction, and relaxed. The change in the work of separation is the guest's energy on the faces less that in its lowest form at the interface (Rice and Wang's measure), so a positive one strengthens it and a negative one embrittles it. This is ideal brittle parting, with no plasticity, and it matters only as far as the guest gathers there. r²SCAN relaxed 8 of the potential's forms on the faces. The two materials stay joined at the cell's second interface.", "lab_check": "This sort missed its lab check, of the sign of a guest's effect on adhesion. With the guest in the lowest form that counted on either face, r²SCAN (in some cases r²SCAN+rVV10) had the right sign in 12 of 13 cases where it lowers a measured adhesion, and in 6 of 11 where it raises one (3 of 11 before we found values on oxides' faces unsound, and stopped counting them). With the guest kept on the wire's face those were 9 of 13 and 9 of 11. Most of the measurements are loose, and a bare face can be far more reactive than a real one.", "doubts": ["The bare oxygen-rich face is far more reactive than a real one, and the lowest way of pairing its oxygens wasn't searched for.", "Some of these results are doubtful; see the notes after them."], "with_the_guest_on_the_face_of_the_wire": {"form": "0.6 Å beneath the outermost plane of the face of CoSi, though open to the vacuum, with one Si site left empty 2.7 Å away", "r²SCAN": {"site_without_the_guest": {"neighbours": "3 Co at a mean 2.35 Å and 2 Si at a mean 2.67 Å"}, "guest_off_that_site_A": 2.66, "guest_to_neighbours_A": {"Si": [1.86, 1.91], "Co": [1.89, 2.01, 2.23]}, "largest_move_of_the_host_A": 1.27, "guest_Bader_charge_e": -1.93, "change_in_work_function_eV": -0.09}}, "with_the_guest_on_the_face_of_the_other_material": "No value is given. That parting may be the easier one.", "notes_on_the_results": {"doubts": ["A form that counts on the faces moves three or more of the host's atoms by over 0.6 Å in this narrow cell, so its energy may depend on the coverage. ", "In r²SCAN, PBEsol and RPBE, on the faces, the cell without the guest is magnetic, and the guest can change its moments.", "The clean CoSi parts more easily within itself, so this isn't where the joint would break, and its own atoms may also gain by staying on the other face.", "So its faces are metastable, and the value of a guest that disturbs them is unsure by up to about 1.7 eV."]}}, "structure": {"about": "The lowest form at the interface, relaxed in r²SCAN, in Å, from the guest outwards. The interface is normal to z.", "cell": [[8.764, 0.0, 0.0], [-4.382, 17.529, 0.0], [0.449, 0.479, 22.386]], "atoms": "C 0.00 0.00 0.00; Co 1.18 -1.38 0.21; Co -0.81 1.59 -0.49; Si 1.23 1.20 0.84; Co -1.72 -0.85 -0.09; Co 1.31 0.51 -1.66; Si 0.36 -1.69 -1.84; Si -0.96 0.55 -2.53; O 0.91 0.95 2.46; Co -0.90 -3.07 -0.51; Si 0.59 2.79 -1.75; O 1.88 -1.46 2.41; Co 3.39 -0.33 -0.23; Co -3.08 0.59 -1.61; Co -1.84 -1.68 -2.64; Si -3.22 1.65 0.45; Co 3.13 1.95 -0.16; Si 1.38 -0.26 3.43; Co 0.53 3.65 0.44; O -2.98 1.33 2.06; Si 0.89 -3.79 0.60; Co 0.41 -0.73 -3.88; Si 3.31 -1.66 1.58; Co 2.60 -1.69 -2.58; Si -1.80 3.65 -0.24; Co -1.80 2.72 -2.63; Si -2.92 -3.03 0.51; Si 3.48 0.60 -2.42; Si 1.26 1.38 -3.93; Co 1.29 -3.83 -1.74; Si -3.88 -1.57 -1.59; O 0.31 -0.96 4.39; Co 3.60 -2.88 -0.26; Co 2.63 2.69 -2.72; Si -0.93 -3.85 -2.61; O 0.60 -4.19 2.19; O -2.06 -1.87 3.96; O 1.79 3.96 2.19; Si 3.27 3.33 1.65; O 2.55 0.34 4.32; O -2.87 -3.59 2.10; Si 1.27 -3.00 -3.94; Si -1.72 -0.81 -4.75; Co -0.85 1.44 -4.84; Si -3.97 2.77 -1.81; Si -3.09 1.40 -3.93; Co -3.06 -3.90 -1.70; Si -3.39 2.17 3.39; Co 0.44 3.61 -3.94; Co 1.37 4.91 -1.81; O -2.19 3.17 3.85; Si -3.31 -2.70 3.39; Si -0.94 -1.71 5.09; O 4.35 -1.64 2.85; Si 2.66 -0.80 -4.70; Si -1.67 -5.23 -0.31; Co -4.00 -0.71 -3.83; Co -4.05 3.86 0.12; Si -0.87 4.93 -2.64; O 0.40 3.55 4.42; Si 3.46 -3.86 -2.40; Co -0.86 -2.95 -4.83; Co 2.53 -5.22 -0.29; Si -3.11 -3.00 -3.92; Co -0.82 5.80 -0.47; Si 1.15 4.66 3.54; O -3.71 1.16 4.61; Co -2.98 4.97 -1.82; Si -1.07 3.23 5.03; O -1.01 1.79 5.72; Si 1.49 5.91 0.15; Co 3.57 1.45 -4.84; Si -1.69 3.57 -4.80; Co 1.38 0.51 -6.06; Si 0.57 -5.98 -1.75; Si 1.26 -5.17 3.29; Si 0.45 -1.63 -6.12; O 2.34 -4.31 4.12; O -4.79 2.97 3.09; O 0.03 5.71 3.03; Co 0.42 -5.16 -3.94; O -1.44 -0.77 6.30; O -0.59 -3.16 5.72; Si 3.70 0.72 5.38; Si -0.63 6.32 1.68; Si 2.67 3.58 -4.82; Co 3.54 -2.94 -4.79; Si -3.03 5.91 0.44; Co -3.97 3.64 -3.97; Co -3.03 0.51 -6.06; Si 0.47 2.76 -6.21; Co -1.84 -6.08 -2.65; O -2.31 6.15 2.16; Si -1.26 0.71 6.90; Si -0.91 0.58 -6.99; Co 4.81 -5.19 0.40; O 1.94 -6.39 2.48; Si 1.30 5.76 -4.02; Co 2.64 -6.12 -2.69; Si -1.72 -5.20 -4.78; O 0.23 -5.88 4.29; O 3.16 1.93 6.32; O 2.29 5.45 4.32; Co 1.37 -3.89 -6.09; Co -0.81 -7.31 -0.59; Si 0.48 7.13 -1.82; Co -1.80 -1.66 -6.97; Si 1.30 -7.29 0.24; Si 3.40 -6.39 1.69; O 4.06 -0.60 6.21; Si -3.92 -1.63 -6.14; Si 3.48 -4.12 5.25; Si 2.65 -5.21 -4.78; Co 2.60 -1.65 -6.91; O 4.85 -3.64 4.55; O 2.98 -3.02 6.32; Si -5.25 4.92 -2.57; Co -0.83 5.81 -4.89; O -1.43 4.37 6.11; Si -3.07 5.79 -4.02; Co -1.72 7.08 -2.67; Co -1.75 2.73 -7.07; Co -3.06 -3.88 -6.05; Si 3.50 0.57 -6.97; Si -3.90 2.76 -6.20; Co -5.15 5.88 -0.53; O 0.06 0.78 7.82; Si 4.78 -6.02 -1.73; Co 0.42 7.88 0.47; Co 1.37 4.88 -6.15; Co 2.61 2.74 -7.02; Co 4.76 -5.12 -3.88; Si -0.93 -3.85 -6.99; Si 3.34 -1.69 7.17; O 1.99 -1.06 7.77; Si -1.08 -4.22 6.86; Si -1.73 7.98 -0.32; O -2.64 1.00 7.68; Co 0.44 -0.75 -8.18; Co 3.58 -7.41 -0.34; Si -3.87 7.16 -1.83; Co -2.99 4.88 -6.13; O -2.08 -7.05 4.06; Si -0.91 -6.68 5.09; O -3.91 6.19 4.27; Si -3.22 7.18 3.19; Si 1.27 -7.38 -4.01; O 4.30 -6.67 3.05; Si 1.30 1.31 -8.33; Si 3.45 3.33 7.06; O -1.44 -5.66 6.23; Co 1.37 -8.27 -1.83; Si 3.47 -3.80 -6.98; Si 0.45 -6.01 -6.23; Si -0.90 -8.22 -2.66; Si -0.86 4.97 -7.08; Si 1.14 -0.03 8.70; O -2.45 -3.73 7.56; O -4.75 4.42 6.00; Co -0.86 -7.34 -4.87; O 2.09 3.90 7.72; Si 1.31 -2.90 -8.33; Co 0.43 8.00 -3.96; O 3.81 -5.52 5.97; Co -3.88 8.14 0.37; Si -1.13 5.75 6.91; O 0.12 -4.39 7.94; O -0.72 6.91 5.86; Co -3.92 -0.74 -8.21; Si -3.06 1.38 -8.49; Co 0.49 3.61 -8.39; O -2.08 8.06 3.91; Co -5.20 5.80 -4.92; O -4.21 7.96 2.25; Si -5.15 5.76 5.20; Si 3.52 -8.22 -2.60; Co -0.85 1.48 -9.16; Si 5.85 -7.29 0.42; Co -1.78 -6.03 -6.98; Co -0.84 -2.82 -8.97; Si -1.71 7.95 -4.82; Si -1.73 -0.69 -9.27; Co 3.53 -7.31 -4.88; Si 0.48 7.14 -6.22; Si -3.07 -3.05 -8.44; O 0.49 8.57 4.24; Si -3.18 2.01 8.82; O 4.39 -2.05 8.33; O 2.15 1.06 9.35; Si 2.72 -0.70 -9.26; Si -0.91 8.25 5.01; O -4.17 3.12 8.18; Co 2.59 -6.08 -7.10; O 0.11 5.61 7.93; Co -6.14 7.07 -2.69; Co -3.95 7.99 -3.99; Co 3.52 1.49 -9.00; O 0.33 -0.94 9.74; Co -3.91 3.63 -8.26; Co 0.53 -5.08 -8.41; Si -3.17 -3.01 8.81; Si 4.84 -6.02 -6.19; O -0.37 -8.04 5.78; O -1.86 2.72 9.37; Si -6.01 7.99 -0.43; O -2.04 -2.18 9.57; Si 1.20 4.76 8.76; Si 5.45 -7.76 3.33; O 1.91 -6.33 7.58; Co 3.51 -2.83 -9.04; Si 5.66 -7.39 -3.98; Si -5.30 4.94 -7.09; Co -1.76 7.10 -7.04; O -2.49 6.14 7.69; Co 5.71 -8.26 -1.68; Si 3.30 -6.75 6.88; Si -1.69 3.75 -9.32; Si -3.90 7.13 -6.24; Si 1.18 -5.39 8.66; Si 1.28 5.77 -8.42; O 5.88 -8.28 1.83; Co 1.38 -8.25 -6.14; O 3.06 -8.05 5.97; O 0.48 3.80 9.80; Si 2.40 3.27 -9.72; Si -0.89 -1.59 10.53; O 2.29 -4.50 9.45; Si -3.06 5.77 -8.52; Co 4.71 -5.15 -8.24; O -4.04 1.22 9.94; O -5.50 6.97 6.21; Si -0.92 -8.21 -7.02; Si 2.62 -4.91 -9.36; Si -0.79 3.08 10.52; Co -0.86 5.98 -9.22; O -2.06 -1.02 -10.86; Si 3.23 1.20 10.56; Si -6.09 7.94 -4.83; O -0.69 1.37 -11.01; Si -0.91 -4.72 -10.08; O 2.53 -0.59 -10.91; Si 1.31 -7.38 -8.45; Si 3.50 -8.19 -7.06; O 2.18 5.80 9.55; O 2.59 2.09 -10.94; O -0.66 -3.29 -10.97; O 4.44 -7.05 7.98; Co -0.83 -7.15 -9.05; O 0.39 -6.34 9.70; Co 0.51 8.08 -8.33; O 2.72 -3.65 -10.74; O 4.90 -4.13 9.77; O -2.06 3.64 -10.92; Co -6.16 7.08 -7.06; Si -3.11 7.18 8.77; Co 5.74 -8.25 -6.13; O 2.15 8.90 7.55; O -2.22 -6.83 9.46; Si 3.48 -4.31 10.52; Si -5.22 8.40 6.89; Co -5.25 5.91 -9.22; O -4.06 8.25 8.01; Co -3.97 8.01 -8.33; Si -1.79 8.03 -9.19; O -1.35 -5.07 11.19; Si -1.02 -6.49 10.47; O -4.02 6.36 9.83; Co 3.56 -7.36 -9.39; Si 5.69 -7.30 -8.42; O -1.90 7.95 9.50; O 3.00 -6.00 -10.72; O -0.76 6.18 -11.10; O -5.69 4.55 -10.61; O 0.64 8.57 9.68; Si 5.63 -7.89 8.66; Si -0.63 8.01 10.52; Si -5.43 6.18 10.59; O -1.31 -8.10 -10.76; Si -6.09 8.19 -9.58; O 2.87 -8.84 -10.73; O -6.15 6.98 -10.82"}, "notes_on_the_results": {"doubts": ["r²SCAN gives CoSi moments here that are probably that functional's error, and which have moved its values at such interfaces by up to about 30%. So the other methods are the better guide.", "In r²SCAN, PBEsol and RPBE, at the interface, the cell without the guest is magnetic, which may be an artefact."]}, "run_times": ["relaxations with the learned potential PET-MAD, which propose the guest's sites, 3 runs (128 to 281 atoms): 173 to 4,798 s each on 16 vCPUs (AMD EPYC).", "r²SCAN relaxation, 3 runs (128 atoms): 108 to 313 s each on 8 vCPUs (AMD EPYC).", "r²SCAN single point, with a search for lower electronic states, in the DFT code, 19 runs (128 to 281 atoms): 33 to 675 s each on one H200.", "r²SCAN single point, with a search for lower electronic states, in the DFT code (128 atoms): 1,369 s on 16 vCPUs (AMD EPYC).", "PBEsol stresses of the perfect crystal, for its lattice, in the DFT code (8 atoms): 11 s on 16 vCPUs (AMD EPYC).", "PBEsol single point, with a search for lower electronic states, in the DFT code, 7 runs (128 to 281 atoms): 20 to 257 s each on one H200.", "RPBE stresses of the perfect crystal, for its lattice, in the DFT code (8 atoms): 11 s on 16 vCPUs (AMD EPYC).", "RPBE single point, with a search for lower electronic states, in the DFT code, 7 runs (128 to 281 atoms): 22 to 445 s each on one H200.", "RPBE single point, with a search for lower electronic states, in the DFT code (128 atoms): 27 s on one H100.", "r²SCAN relaxation, 45 runs (281 atoms): 18 to 270 s each on one H200.", "r²SCAN relaxation, in which at least one calculation stopped for want of memory: 3,009 s on 16 vCPUs (AMD EPYC).", "PBEsol single point, with a search for lower electronic states, in the DFT code (281 atoms): 80 s on one H100."]}